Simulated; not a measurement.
{"formula": "TiO2", "space_group": "P4_2/mnm", "property": "point defect", "of": {"defect": "interstitial As"}, "method": {"name": "HSE06 supercell at one k-point, with the atoms relaxed from where r²SCAN left them after a search in PBEsol, and corrected for its size, with r²SCAN's changes of energy in a larger supercell of 192 atoms", "program": "VASP 6.6.1, with our DFT code for the band gap and the permittivities, and pydefect 0.10.1 for the correction", "known_error": "This sort of defect wasn't checked systematically, but donors' levels deeper than 0.1 eV were 0.3 eV from measured ones on average, and anion vacancies' 0.5 eV; those tests had no larger supercell and no relaxation in the hybrid. This method failed a later check on impurities of many sorts, though it would have passed without the cases in Ge. It missed 11 of 52 measured levels, and we allowed at most a fifth. With each missed one put at a band edge, it was off by 17% of the gap on average, and a guess of mid-gap by 24%. That leaves out 54 more, which it hadn't settled or hadn't been run for. Of the 33 in hosts other than Ge it missed 2, and was off by 9%, against that guess's 24%."}, "notes": ["Charges from +5 to −3 were calculated, in a supercell of 78 atoms whose images lie 9.7 Å apart. There, at one mean-value k-point, away from Γ, VASP relaxed 32 defect structures with PBEsol, and then, with r²SCAN, the best at each charge that the defect held. A relaxation stops, often at its first step in the second functional, once it is predicted to gain under 4 meV more in the first or 8 meV in the second, and that gain is counted. One that runs out of steps may have up to 50 meV left. The size correction (after Kumagai and Oba) uses a static permittivity of over 200.", "Each charge's spin was chosen at a k-point that splits degenerate levels, and in PBEsol unless another came close there, so a higher one may be the true one. Only its likeliest places were calculated, so a lower one may have been missed. Only the nearest neighbours are listed, so longer bonds may be left out.", "In such a compound of Ti, HSE06's gap may be too wide as well as too narrow, and the levels' depths err with it.", "The remaining notes are on the crystal's structure and ground state.", "A real form can lie above another if it is made at high pressure or temperature. DFT can also misrank two forms, as r²SCAN puts rutile above anatase, and hcp Co above bcc.", "The gap in r²SCAN is typically 20 to 30% too narrow, by our tests."], "caution": "Some of these results are doubtful; see the notes after them.", "values": {"host_band_gap_eV": 3.4, "stable_charges": null, "transition_levels": [{"charges": "+5/+1", "above_valence_band_eV": null, "below_conduction_band_eV": null}, {"charges": "+1/0", "above_valence_band_eV": null, "below_conduction_band_eV": null}]}, "structure": {"cell": {"a": 4.597, "c": 2.954}, "sites": [["Ti", "2a", 0, 0, 0], ["O", "4f", 0.3046, 0.3046, 0]], "relaxed_in": "r²SCAN", "starting_structure": "a measured one from the Crystallography Open Database"}, "ground_state": {"method": "r²SCAN", "program": "our DFT code", "energy_above_hull_meV_per_atom": 14, "magnetic_order": "none"}, "notes_on_the_results": {"notes": ["VASP then relaxed the perfect cell and four of the defect's structures in HSE06, on the same lattice. The perfect cell's atoms moved by up to 0.01 Å, which gained 0.03 eV, and the defect's structures were given the same moves beforehand. The valence-band top is the perfect cell's highest level, moved by r²SCAN's step from its k-point to the true top. The gap of 3.40 eV is HSE06's by our DFT code on r²SCAN's structure, plus the 0.02 eV by which relaxing widened it at the cell's k-point.", "With r²SCAN, VASP also relaxed the states that are stable or nearly so in a larger supercell, of 192 atoms whose images lie 13.0 Å apart, and corrected them likewise. That changed their energies by +0.54 eV at +5, +0.16 eV at +3, +0.02 eV at +1 and +0.01 eV at 0. HSE06 wasn't run in that cell, and its energies at those charges are given the same changes.", "As the Fermi level rises through the gap, the defect's charge seems to go from +5 to +1, then 0. (+5/+1) isn't settled: at a charge of +4, its electron might trap itself in so polar a crystal, and no distortion that would trap it was calculated. Whatever that state's energy, the charges +5 and +3 cross 3.16 eV above the valence-band top and 0.24 eV below the conduction-band bottom. The charge of +1 may not be stable at all, since the state at a charge of +2 may lie lower. (+1/0) isn't settled, and came out 3.08 eV above the valence-band top and 0.32 eV below the conduction-band bottom. No negative state was found to be stable in the gap (but no starting structure put a second electron into the first one's distortion).", "Counting from the valence-band top, the study from r²SCAN's energies, in HSE06's gap of 3.38 eV on r²SCAN's structure, has (+5/+1) unsettled at 2.84 eV; (+1/0) at 3.28 eV. That study's energy at a charge of 0 isn't plain r²SCAN's, whose self-interaction tends to spread a carrier. The trapped electron's energy is taken from its orbital, as calculated in the same structure without that carrier.", "At a charge of 0, with one unpaired electron and 61% of the atoms' spin on one Ti, it has 3 O at 1.80 to 2.05 Å, and one Ti atom has moved 1.7 Å away from it. At a charge of +1, it has 3 O at 1.81 to 2.11 Å, and one Ti atom has moved 1.6 Å away from it. At a charge of +5, it has 4 O at 1.67 to 1.75 Å, and one Ti atom has moved 1.9 Å away from it.", "At a charge of +3 it can rearrange, but the best such structure that was found misses being stable by 0.21 eV where it comes nearest: it has 4 O at 1.80 to 1.97 Å.", "The defect's own relaxation in HSE06 gained 0.07 eV at +5, 0.08 eV at +3, 0.12 eV at +1 and 0.13 eV at 0.", "The following capture's numbers are only for information, and aren't settled, since its level isn't. At a charge of 0 the defect can capture a hole from the valence-band top, which frees 3.08 eV. The atoms then move, by 2.0 amu^½ Å in mass-weighted distance, and give 0.72 eV to phonons, so the emission peaks at 2.36 eV. Of that relaxation, 0.28 eV is the correction for the cell's size, mostly for the ions' polarisation beyond it. The motion and its forces are only those within the cell. By the forces that set off that motion, the phonons' mean energy is 72 meV, and so the Huang–Rhys factor is 9.9. That makes the band 0.54 eV wide at half its height in the cold, and 0.57 eV at 300 K. The two states' parabolas cross 1.9 eV up, which is the classical barrier to capture without light. Any error in HSE06's gap passes into these energies.", "At a charge of +5 the correction for the cell's size is 1.0 eV. It takes the charge as a point, and hasn't been tested here at so high a charge, so what rests on that state is less sure than usual. Not every starting structure settled in the search for a distortion that traps an electron at a charge of +1, so a lower state at a charge of 0 may have been missed.", "These further numbers aren't settled. By HSE06's own states, at +5, +3, +1 and 0, (+5/+1) lies 0.35 eV below the conduction-band bottom.", "This defect has settled charges or levels only in r²SCAN, so no other functional confirms them. The defect wasn't calculated in DD-RSH-CAM.", "The remaining notes are on the crystal's structure and ground state.", "The crystal lies 14 meV per atom above another structure of this formula, a measured one (COD 7206075) in space group I4_1/amd."]}, "run_times": {"this_property": ["Our DFT code, r²SCAN single point (6 atoms, 144 k-points): 5 s on 4 vCPUs (AMD EPYC).", "Our DFT code, HSE06 single point with band energies (6 atoms, 200 k-points, bands at 3 k-points): 17 s on 16 vCPUs (AMD EPYC).", "Our DFT code, r²SCAN single point with band energies (6 atoms, 490 k-points, bands at 4 k-points): 9 s on 4 vCPUs (Intel Xeon).", "Our DFT code, r²SCAN DFPT Γ-point phonons, permittivity and Born charges with their ground state (6 atoms, 216 k-points, further k-points of its own for the field's response): 23 s on 4 vCPUs (AMD EPYC).", "Our DFT code, r²SCAN DFPT Γ-point phonons with their ground state (6 atoms, 882 k-points): 14 s on 16 vCPUs (AMD EPYC).", "pydefect, finite-size charge corrections, 47 runs: 2 to 5 s each on 4 vCPUs (AMD EPYC), summing to 1.8 min.", "Its runs, timed or not, include those on the perfect crystal, and the semilocal search for the defect's structures."]}}